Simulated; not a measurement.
{"formula": "TiFe6Ge", "space_group": "P4/mmm", "property": "relaxed structure and formation energy", "method": {"name": "r²SCAN", "program": "dft", "known_error": "On magnetic metals in our tests, it missed measured formation enthalpies by 0.08 eV per atom and volumes by 2% on average. Its competing phases and elements may have used any of our builds. Put on one zero, their energies agreed within 0.13 meV per atom in nine of ten, but about one magnetic run in fifty ended in another state."}, "notes": ["A learned potential took the relaxation's first steps, and DFT finished it. No distortion of lower symmetry was looked for, except any that an order of spins or orbitals brings, so the crystal may be unstable against one.", "The hull is built from a list of measured and predicted phases of these elements, in the same method. Most of those were relaxed by a learned potential and then loosely by DFT, which in a few left the potential's cell as it was.", "In our tests the cohesive energies of 22 transition metals missed by 0.4 eV per atom on average, and a compound carries its elements' errors in proportion.", "The states at the Fermi level are averaged over about 0.1 eV.", "A label such as Fe1 counts that element's sites, in the structure's order.", "The formation energy is relative to ω-Ti (lower in r²SCAN than its usual form), ferromagnetic bcc Fe and diamond Ge.", "Our list of phases has no other structure of this formula, so none was compared.", "r²SCAN puts the magnetic metals Cr, Fe and Co too low in energy beside many of their compounds, so one that has been made can seem unstable, most of all where that element is among its competing phases. In our tests, the formation energies of CoSb, Co₂P, Zr₂Co, HfCo₂, FeGe, FeSi and Cr₃Si lay about 0.1 to 0.2 eV per atom above measured ones, but those of Pt's alloys with Cr or Fe (CrPt₃, FePt, FePt₃ and Fe₃Pt) lay about as far below.", "r²SCAN can give a metal moments that are too large, or that the real one lacks, and can choose the wrong order."], "values": {"formation_energy_eV_per_atom": -0.097, "energy_above_hull_meV_per_atom": 96, "cohesive_energy_eV_per_atom": 4.67, "band_gap_eV": 0.0, "states_at_fermi_level_per_eV_per_atom": 0.58, "unenhanced_sommerfeld_coefficient_mJ_per_K2_per_mol_of_atoms": 1.36, "density_g_per_cm3": 7.67, "volume_Å3_per_atom": 12.32, "magnetic_order": "ferrimagnetic", "kind_of_order_is_decided_in_this_method": true, "net_moment_μB_per_formula_unit": 13.28, "dimensions_of_bonding": 3, "is_polar": false, "nearest_neighbours_Å": {"Fe–Fe": 2.52, "Fe–Ge": 2.52, "Ti–Fe": 2.53}, "neighbours": {"Ti": "14 Fe (8 at 2.53, 2 at 2.89 and 4 at 2.92 Å)", "Fe1": "8 Fe at 2.52 Å, 2 Ti at 2.89 Å and 4 Ge at 2.92 Å", "Fe2": "8 Fe at 2.53 Å, 2 Ge at 2.89 Å and 4 Ti at 2.92 Å", "Fe3": "10 Fe (4 at 2.52 to 2.53 and 6 at 2.87 to 2.92 Å), 2 Ge at 2.52 Å and 2 Ti at 2.53 Å", "Ge": "14 Fe (8 at 2.52, 2 at 2.89 and 4 at 2.92 Å)"}, "lowest_mixture_of_other_formulas": [{"formula": "Fe", "share_of_atoms": 0.625}, {"formula": "TiFeGe", "space_group": "Pnma", "share_of_atoms": 0.375, "formation_energy_eV_per_atom": -0.513, "structure_is_from": "our own calculations"}], "energy_above_that_mixture_meV_per_atom": 96}, "structure": {"cell": {"a": 4.131, "c": 5.777}, "sites": [["Ti", "1a", 0, 0, 0], ["Fe", "1b", 0, 0, 0.5], ["Fe", "1c", 0.5, 0.5, 0], ["Fe", "4i", 0, 0.5, 0.2515], ["Ge", "1d", 0.5, 0.5, 0.5]], "relaxed_in": "r²SCAN", "before_relaxation": {"source": "a calculated one from the Open Quantum Materials Database", "space_group": "P4/mmm", "cell": {"a": 4.052, "c": 5.846}, "sites": [["Ti", "1a", 0, 0, 0], ["Fe", "1b", 0, 0, 0.5], ["Fe", "1c", 0.5, 0.5, 0], ["Fe", "4i", 0, 0.5, 0.2502], ["Ge", "1d", 0.5, 0.5, 0.5]]}}, "run_times": {"relaxation_and_ground_state": ["The learned potential PET-OMat, first guess at the structure, which DFT may not use (8 atoms): 13 s on 4 vCPUs (AMD EPYC).", "r²SCAN single point, 2 runs (8 atoms, spin-polarised): 20 s (360 k-points, light settings) and 26 s (96 k-points) on 4 vCPUs.", "r²SCAN relaxation, 4 runs (spin-polarised): from 13 s (8 atoms, 392 k-points, 8 steps) to 84 s (16 atoms, 210 k-points, 7 steps) on 16 vCPUs, summing to 3.3 min.", "r²SCAN single point, 15 runs: from 8 s (8 atoms, 360 k-points, light settings) to 36 s (16 atoms, 196 k-points, spin-polarised, light settings) on 4 vCPUs, summing to 5.0 min.", "r²SCAN single point, 8 runs (16 atoms, spin-polarised): from 8 s (180 k-points, light settings) to 37 s (216 k-points, light settings) on 16 vCPUs, summing to 3.1 min.", "r²SCAN single point with band energies (8 atoms, 864 k-points, bands at 207 k-points, spin-polarised): 16 s on 16 vCPUs (AMD EPYC).", "Together these used 2.2 vCPU-hours."]}}